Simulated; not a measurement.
{"formula": "RhAuBi4", "space_group": "P4/mmm", "property": "Bader charges", "method": {"name": "r²SCAN+rVV10, with Bader's analysis of the density", "program": "our DFT code", "known_error": "In our tests on over 100 crystals, our DFT code's and VASP's mean charges of an element differed by 0.01 e in the median, and by about 0.3 e at most, in perchlorates, where our DFT code's match a calculation with all the electrons."}, "notes": ["A Bader charge is not an oxidation state: in a salt it's usually smaller, and in an alloy it also counts how the atoms share the space.", "Our own script averages the atoms' charges, and gives any maximum of the density on a bond between two like atoms of a non-metal or metalloid to those atoms.", "Electrons between the atoms, as in an electride, count as an atom's unless the density has a maximum there.", "The values leave out spin–orbit coupling."], "values": {"mean_charges_e": {"Rh": -0.61, "Au": -0.68, "Bi": 0.32}, "mean_basin_volumes_Å3": {"Rh": 21.0, "Au": 25.0, "Bi": 28.0}}, "structure": {"cell": {"a": 4.793, "c": 6.881}, "sites": [["Rh", "1a", 0, 0, 0], ["Au", "1d", 0.5, 0.5, 0.5], ["Bi", "4i", 0, 0.5, 0.2361]], "relaxed_in": "r²SCAN+rVV10", "starting_structure": "a calculated one from the Alexandria database"}, "ground_state": {"method": "r²SCAN+rVV10", "program": "our DFT code", "energy_above_hull_meV_per_atom": 30, "magnetic_order": "none"}, "run_times": {"this_property": ["Our DFT code, r²SCAN+rVV10 single point with Bader charges (6 atoms, 576 k-points): 16 s on 4 vCPUs (AMD EPYC)."]}}